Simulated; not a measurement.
{"formula": "PdAuBi6", "space_group": "R-3", "property": "relaxed structure and formation energy", "method": {"name": "r²SCAN+rVV10", "program": "dft"}, "notes": ["The hull is built from a list of measured and predicted phases of these elements, in the same method. Most of those were relaxed by a learned potential and then loosely by DFT, which in a few left the potential's cell as it was.", "In our tests the cohesive energies of 22 transition metals missed by 0.4 eV per atom on average, and a compound carries its elements' errors in proportion.", "Without spin–orbit coupling, which lowers free atoms of Tl, Pb, Bi and Po, the cohesive energy is too high.", "The states at the Fermi level are averaged over about 0.1 eV.", "The formation energy is relative to fcc Pd (ferromagnetic in r²SCAN+rVV10, unlike the real metal; the moments lower that metal by about 10 meV per Pd atom), fcc Au and rhombohedral Bi.", "Our list of phases has no other structure of this formula, so none was compared."], "values": {"formation_energy_eV_per_atom": -0.026, "energy_above_hull_meV_per_atom": 64, "cohesive_energy_eV_per_atom": 2.97, "band_gap_eV": 0.0, "states_at_fermi_level_per_eV_per_atom": 0.43, "unenhanced_sommerfeld_coefficient_mJ_per_K2_per_mol_of_atoms": 1.01, "density_g_per_cm3": 11.64, "volume_Å3_per_atom": 27.77, "magnetic_order": "none", "formation_energy_with_spin_orbit_eV_per_atom": 0.003, "band_gap_with_spin_orbit_eV": 0.0, "states_at_fermi_level_with_spin_orbit_per_eV_per_atom": null, "dimensions_of_bonding": 3, "is_polar": false, "nearest_neighbours_Å": {"Pd–Bi": 2.78, "Au–Bi": 2.89}, "neighbours": {"Pd": "6 Bi at 2.78 Å [octahedron, angles 80 to 100°]", "Au": "6 Bi at 2.89 Å [octahedron, angles 79 to 101°]", "Bi": "1 Pd at 2.78 Å, 1 Au at 2.89 Å (Pd–Bi–Au 116°) and 6 Bi at 3.30 to 3.57 Å"}, "lowest_mixture_of_other_formulas": [{"formula": "PdAuBi2", "space_group": "P-3m1", "share_of_atoms": 0.5, "formation_energy_eV_per_atom": -0.178, "structure_is_from": "OQMD"}, {"formula": "Bi", "share_of_atoms": 0.5}], "energy_above_that_mixture_meV_per_atom": 64}, "structure": {"cell": {"a": 7.006, "c": 15.675}, "sites": [["Pd", "3a", 0, 0, 0], ["Au", "3b", 0, 0, 0.5], ["Bi", "18f", 0.0104, 0.2917, 0.7489]], "relaxed_in": "r²SCAN+rVV10", "before_relaxation": {"source": "a calculated one from the Alexandria database", "space_group": "R-3", "cell": {"a": 7.129, "c": 15.747}, "sites": [["Pd", "3a", 0, 0, 0], ["Au", "3b", 0, 0, 0.5], ["Bi", "18f", 0.0094, 0.2912, 0.7481]]}}, "notes_on_the_results": {"notes": ["DFT reaches this structure both by itself and after a learned potential has taken the relaxation's first steps. No distortion of lower symmetry was looked for, except any that an order of spins or orbitals brings, so the crystal may be unstable against one.", "The values with spin–orbit coupling rest on a further run, with no atom moved. All the others leave it out. In our tests on four compounds of Pb, formation energies lay 0.12 eV per atom below measured enthalpies on average without the coupling, and 0.03 below with it. Its states at the Fermi level have no value with spin–orbit coupling, since the further runs, on their own k-points, don't agree well enough with the ground state.", "Spin–orbit coupling's change in the crystal's energy is from a second pair of runs, with it and without it, on a k-mesh about twice as fine as usual for those. On the usual one, the run without it missed the ground state's energy by 15 meV per atom, and on the finer one by 1. The coupling's change in the formation energy differs by 7 meV per atom between the two meshes, and no finer one was tried. Its other changes are from the first pair.", "No moments survive from a start with parallel spins."], "on_the_method": {"known_error": "On compounds with a large volume per atom in our tests, it missed measured formation enthalpies by 0.06 eV per atom and volumes by 1.7% on average. Its competing phases and elements may have used any of our builds. Put on one zero, their energies agreed within 0.13 meV per atom in nine of ten, but about one magnetic run in fifty ended in another state."}}, "run_times": {"relaxation_and_ground_state": ["The learned potential PET-MAD, first guess at the structure, which DFT may not use (8 atoms): 8 s on 4 vCPUs (AMD EPYC).", "r²SCAN+rVV10 single point, 3 runs (8 atoms): from 10 s to 11 s (both of those: 50 k-points, spin-polarised) on 4 vCPUs (AMD EPYC), summing to 31 s.", "r²SCAN+rVV10 single point, 2 runs (8 atoms): 7 s (162 k-points, spin-polarised, light settings) and 11 s (448 k-points) on 16 vCPUs (AMD EPYC).", "r²SCAN+rVV10 relaxation, 3 runs (8 atoms): from 14 s (6×6×6 k-mesh, 9 steps) to 19 s (448 k-points, 7 steps) on 16 vCPUs (AMD EPYC), summing to 52 s.", "r²SCAN+rVV10 relaxation (8 atoms, 4×4×4 k-mesh, 4 steps): 11 s on 4 vCPUs (AMD EPYC).", "r²SCAN+rVV10 single point with band energies (8 atoms, 6×6×6 k-mesh, bands at 172 k-points): 11 s on 16 vCPUs (AMD EPYC).", "r²SCAN+rVV10 single point with density of states (8 atoms, 80 k-points, 640-point k-mesh for the density of states): 12 s on 16 vCPUs (AMD EPYC).", "r²SCAN+rVV10+SOC single point with density of states (8 atoms, 80 k-points, 640-point k-mesh for the density of states): 21 s on 16 vCPUs (AMD EPYC).", "r²SCAN+rVV10 single point with density of states (8 atoms, 640 k-points): 1.9 min on 4 vCPUs (Intel Xeon).", "r²SCAN+rVV10+SOC single point with density of states (8 atoms, 640 k-points): 3.3 min on 16 vCPUs (Intel Xeon).", "Together these used 94 vCPU-minutes."]}}